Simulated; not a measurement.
{"formula": "La4IrTe3", "space_group": "Cmmm", "property": "plasma frequency and Fermi velocity", "method": {"name": "r²SCAN+rVV10", "program": "The DFT code and BoltzTraP2 26.3.1", "known_error": "In our tests on 28 metals, its plasma frequencies missed the measured ones by 13% in the median and were mostly too high, most of all in the magnets Fe and FeSn, at 1.7 and 2.6 times the measured."}, "notes": ["BoltzTraP2 interpolated the bands from 351 irreducible k-points. The sums over the Fermi surface are at 300 K, without spin–orbit coupling. The plasma frequency is Drude's, unscreened. All electrons are taken to have one mean free path λ, which isn't calculated. Correlations that make electrons heavier are left out."], "caution": "The crystal's structure or ground state is in some doubt; see the notes after the results.", "values": {"plasma_frequency_eV": 2.24, "rms_fermi_velocity_1e5_m_per_s": 2.83, "resistivity_times_mean_free_path_1e-16_ohm_m2": 29.0, "lowest_plasma_frequency_eV": 1.9, "highest_plasma_frequency_eV": 2.61, "resistivity_times_mean_free_path_along_best_axis_1e-16_ohm_m2": 21.7, "resistivity_times_mean_free_path_along_worst_axis_1e-16_ohm_m2": 37.0}, "structure": {"cell": {"a": 9.236, "b": 12.893, "c": 4.361}, "sites": [["La", "4g", 0.2928, 0, 0], ["La", "4j", 0, 0.261, 0.5], ["Ir", "2c", 0.5, 0, 0.5], ["Te", "2d", 0, 0, 0.5], ["Te", "4e", 0.25, 0.25, 0]], "relaxed_in": "r²SCAN+rVV10", "starting_structure": "a calculated one from the Alexandria database"}, "ground_state": {"method": "r²SCAN+rVV10", "program": "dft", "energy_above_hull_meV_per_atom": 35, "magnetic_order": "none"}, "notes_on_the_results": {"notes": ["The plasma frequency is 2.61 eV along c, 2.14 along a and 1.90 along b, with a root mean square of 2.24. On their own k-mesh, these sums have 0.78 states per eV and atom at the Fermi level.", "The resistivity times λ is 21.7 × 10⁻¹⁶ Ω m² along c, 33.2 along a and 37.0 along b, with a harmonic mean of 29.0.", "The remaining notes are on the crystal's structure and ground state.", "Another structure of this formula, one built by analogy with a form of La₄GaTe₃, in space group P2/c, lies 28 meV per atom below the crystal."]}, "run_times": {"this_property": ["r²SCAN+rVV10 single point with band energies, 5 runs (8 atoms, 180 k-points): from 15 s (bands at 58 k-points) to 32 s (bands at 320 k-points) on 16 vCPUs (AMD EPYC), summing to 1.9 min.", "BoltzTraP2, band interpolation and Boltzmann transport, 3 runs (8 atoms, 4 bands): from 3 s (58 irreducible k-points) to 4 s (351 irreducible k-points) on 4 vCPUs (AMD EPYC), summing to 10 s.", "Together these used 32 vCPU-minutes."]}}